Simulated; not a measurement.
{"formula": "ScOBr", "space_group": "Pmmn", "property": "spin–orbit splittings at the band edges", "method": {"name": "r²SCAN with spin–orbit coupling", "program": "dft", "known_error": "In our tests on 11 semiconductors with no atom heavier than tellurium, r²SCAN's split-off energies were typically 5% under the measured ones (in Carrier and Wei, arXiv:cond-mat/0403409), while its gaps are usually too narrow, and its spin splittings have had only one test against measurement (Sakano et al., arXiv:1205.3005)."}, "notes": ["The bands, and so the gap, were made self-consistent with spin–orbit coupling, with no atom moved.", "The crystal has an inversion, which with time reversal keeps every level twofold, so no band's spins are split.", "Coordinates of k are in the reciprocal axes of the conventional cell.", "The remaining notes are on the crystal's structure and ground state.", "The gap in r²SCAN+rVV10 is typically 20 to 30% too narrow, by our tests."], "caution": "The crystal's structure or ground state is in some doubt; see the notes after the results.", "values": {"r²SCAN_gap_without_the_coupling_eV": 3.76, "r²SCAN_gap_with_the_coupling_eV": 3.74, "valence_top_at": "near k = (0.42, 0, 0)", "conduction_bottom_at": "Γ", "valence_spin_splitting_meV": 0, "valence_spin_splitting_coefficient_α_eV_Å": 0, "conduction_spin_splitting_meV": 0, "conduction_spin_splitting_coefficient_α_eV_Å": 0}, "structure": {"origin_choice": 2, "cell": {"a": 3.547, "b": 3.936, "c": 8.656}, "sites": [["Sc", "2a", 0.25, 0.25, 0.1066], ["O", "2b", 0.25, 0.75, 0.0319], ["Br", "2b", 0.25, 0.75, 0.6654]], "relaxed_in": "r²SCAN+rVV10", "starting_structure": "a calculated one from the Alexandria database"}, "ground_state": {"method": "r²SCAN+rVV10", "program": "dft", "energy_above_hull_meV_per_atom": 0, "magnetic_order": "none"}, "notes_on_the_results": {"notes": ["Without the coupling, neither edge is a threefold level that lies clear of the other bands, so no split-off energy is given.", "The remaining notes are on the crystal's structure and ground state.", "The crystal's relaxation began in space group P-1 with 12 atoms in the primitive cell, and ended within 0.03 Å of the higher symmetry of space group Pmmn.", "Learned potentials relaxed some other structures of this formula and put them higher, and DFT didn't calculate them, so one may still be lower."]}, "run_times": {"this_property": ["r²SCAN single point, 2 runs (6 atoms): 6 s (80 k-points) and 13 s (336 k-points) on 4 vCPUs (Intel Xeon).", "r²SCAN single point with band energies, 2 runs (6 atoms, 80 k-points): 8 s (bands at 11 k-points) and 9 s (bands at 121 k-points) on 4 vCPUs (Intel Xeon).", "r²SCAN+SOC single point with band energies (6 atoms, 80 k-points, with a search for the band edges over many further k-points): 7 s on 16 vCPUs (Intel Xeon).", "Together these used 4.3 vCPU-minutes."]}}